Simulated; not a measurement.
{"formula": "InAlCrF6", "space_group": "C2", "property": "refractive index and optical absorption", "method": {"name": "r²SCAN+U by independent particles, moved to HSE06's gap, without excitons, local fields, phonons or spin–orbit coupling", "program": "dft", "known_error": "We have no test on magnets, and in our tests on 54 other crystals with direct gaps over 1.2 eV, it missed the refractive index measured below the gap by 3% on average."}, "notes": ["In a magnet one shift for all transitions is crude, and those within an ion's own shell, which colour many such crystals, are missing.", "Spin–orbit coupling, which is left out, may change the gap and this spectrum.", "The onsets share the error of HSE06's gap. In our tests on 44 magnetic insulators of 3d metals, HSE06 missed the measured gap, mostly an edge of absorption, by 0.7 eV on average, and was usually too wide.", "Coordinates of k are in the reciprocal axes of the conventional cell.", "The remaining notes are on the crystal's structure and ground state.", "In our tests on five chlorides and bromides, the gap in r²SCAN with a U was up to 1.5 eV too narrow. We have tested no fluoride, whose gap may be several eV too narrow.", "r²SCAN+U can choose the wrong magnetic order, or give one to a crystal that really has none."], "caution": "The crystal's structure or ground state is in some doubt; see the notes after the results.", "values": {"refractive_index_at_long_wavelengths": 1.54, "electronic_permittivity": 2.38, "refractive_index_at_589_nm": 1.56, "refractive_index_at_589_nm_by_polarisation": {"nearly perpendicular to the ab plane": 1.55, "at 9° from a": 1.57, "along b": 1.57}, "birefringence_at_long_wavelengths": 0.02, "birefringence_at_589_nm": 0.023, "abbe_number": 34, "onset_of_direct_absorption_at_1_per_μm_eV": 3.94, "onset_above_band_gap_eV": 0.11, "onset_of_direct_absorption_at_10_per_μm_eV": 6.09, "direct_absorption_at_589_nm_per_μm": 0, "efficiency_of_an_ideal_solar_cell_0.5_μm_thick_by_direct_absorption_percent": 0.0}, "structure": {"cell": {"a": 5.537, "b": 8.86, "c": 5.88, "beta": 91.19}, "sites": [["In", "2a", 0, 0, 0], ["Al", "2b", 0, 0.3226, 0.5], ["Cr", "2b", 0, 0.6607, 0.5], ["F", "4c", 0.1165, 0.4801, 0.6758], ["F", "4c", 0.1304, 0.189, 0.6928], ["F", "4c", 0.2144, 0.816, 0.6516]], "relaxed_in": "r²SCAN+U (U = 1 eV on Cr)", "starting_structure": "a calculated one from the Alexandria database"}, "ground_state": {"method": "r²SCAN+U", "program": "dft", "energy_above_hull_meV_per_atom": 105, "magnetic_order": "ferromagnetic", "kind_of_order_is_decided_in_this_method": false}, "notes_on_the_results": {"notes": ["Every transition is moved up by 1.67 eV, which makes the least direct gap 3.94 eV, as in HSE06. The band gap in HSE06 is 3.84 eV, and without phonons nothing is absorbed between the two.", "The transition across r²SCAN+U's least direct gap, at the zone-boundary point k = (0, 1, 0.5), is weak: its Kane energy 2|p|²/m is 0.05 eV, as a mean over polarisations. The first transition at that point whose mean Kane energy is 1 eV or more lies 2.63 eV higher.", "The polarisations' onsets lie close together: their spread, from where one reaches 1 per μm to where all do, is 0.03 eV.", "Up to 11 eV, the mean ε₂, smoothed, has peaks of 0.21 at 4.8 eV, 2.9 at 6.7 eV and 2.5 at 8.1 eV.", "The remaining notes are on the crystal's structure and ground state.", "The magnetic order is undecided, since the lowest states are too close to rank with confidence.", "The gap depends on the order: in r²SCAN+U and on the same k-points, another state, with opposed spins and no net moment, has a gap that is 0.07 eV wider."]}, "run_times": {"this_property": ["HSE06 single point with band energies (9 atoms, 48 k-points, bands at 4 k-points, spin-polarised): 38 s on 16 vCPUs (AMD EPYC).", "r²SCAN+U single point with independent-particle optics, 2 runs (9 atoms, 360 k-points, spin-polarised): 35 s (1 k-point for the optics, 19 empty bands) and 2.4 min (36 empty bands) on 16 vCPUs (AMD EPYC).", "Together these used 58 vCPU-minutes."]}}